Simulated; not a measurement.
{"fragment": "BF", "formula": "BF", "face": "Rh(211)", "about": "Part of a network of reactions for the thermal atomic layer deposition of Rh on itself. The slab was cut from the crystal at rev-vdW-DF2's lattice (a = 3.811 Å), and is 8.4 Å thick, with its lowest 50% of atoms held. It has (111) terraces three atoms wide, between (100) steps. In rev-vdW-DF2's tests of this slab with Cl, CO and an adatom, a finer k-mesh than the energies' moved an energy of adsorption by up to 0.02 eV (1.3%), a wider cell (where the site was the same) by 0.006 eV (0.4%), and more held layers by 0.03 eV (1.7%), where the percentages are of those energies' mean size. The clean slab has no moment in rev-vdW-DF2, but r²SCAN+rVV10 has a magnetic state that is 2 meV an atom lower, which isn't used.", "method": "Plane-wave PAW DFT. rev-vdW-DF2 made the structures and vibrations, from starts that learned potentials proposed, and r²SCAN+rVV10, optB88-vdW and RPBE are single points on those structures. optB88-vdW is close kin to rev-vdW-DF2, so their agreement shows little, and RPBE has no dispersion, so it binds large fragments too weakly. A star marks what is adsorbed. Each fragment is alone in its cell on a clean face, where a film that grows is crowded and rough. Energies are electronic, with no zero-point energy unless they say so. The slab is Rh72, with its lowest 36 atoms held, in a cell of 1.07 nm² by 22.5 Å, with a dipole correction. Its k-mesh is 2×2 shifted for structures and 3×3 for energies, which are extrapolated from a Gaussian smearing of 0.2 eV. Each energy had a search for lower electronic states. rev-vdW-DF2's also tested for a magnet, and the other methods have spin only where it found one. Free molecules and solids were relaxed in rev-vdW-DF2 too, in cells and meshes of their own, and each method has one cutoff for them and the slab. Atoms count as bonded within 1.22 times the sum of their covalent radii plus 0.1 Å, and hollows of different stacking aren't told apart. Wavenumbers are with the slab held still, so by the reduced mass the stretch of a bond to one of its atoms is too low, by up to about half where that atom is much the lighter.", "search": "The learned potential PET-MAD relaxed 40 starts, which were made by docking it at random sites. It then tried 16 changes to the lowest. Another learned potential relaxed 48 more starts. DFT relaxed 3 of the proposed structures.", "known_errors": ["Against 9 binding energies of H, O and small molecules on Ru, Rh and Ir, derived from measurements, the mean absolute error was 0.33 eV (29% of the mean size) in rev-vdW-DF2, 0.49 (43%) in r²SCAN+rVV10, 0.33 (29%) in optB88-vdW and 0.29 (25%) in RPBE. In rev-vdW-DF2, all of them were too strong. RPBE's error is mostly that of NH₃ and two alkanes, which it binds too weakly or not at all. In rev-vdW-DF2, 7 differences between them of over 0.2 eV (0.61 on average) were 25% off, and 100% had the right sign. So rev-vdW-DF2 missed our pass mark (0.2 eV and 25%, with differences under 50% off and 85% right in sign). Trends between faces are barely tested. No measured case had a halogen, a precursor or a large ligand, or was on Mo or a compound.", "A random 75 early fragments were searched again, about three times as hard and from another seed. In rev-vdW-DF2 that found a state over 0.1 eV lower (3% of a mean formation energy) in 6 of them, by at most 0.8 eV. The larger ones among them had had about 50 to 65 starts on PET-MAD, where later ones have 112."], "formation_energy_eV": {"reaction": "BH3(g) + HF(g) → BF* + 2 H2(g)", "rev-vdW-DF2": -3.38, "r²SCAN+rVV10": -3.62, "optB88-vdW": -3.25, "RPBE": -2.84, "range": "0.78 eV, 24% of their mean size (0.37 eV without RPBE)", "signs": "agree"}, "in_rev-vdW-DF2": {"bonded": "B to 4 Rh", "bonds_to_the_slab_Å": {"B1–Rh(s)": [2.19, 2.2, 2.24, 2.24]}, "own_bonds_Å": {"B1–F2": 1.34}, "bader_charge_e": 0.06, "bader_charges_e": {"B1": 0.9, "F2": -0.84}, "work_function_eV": {"clean": 5.15, "with_it": 5.33}, "d_band_centre_of_the_bonded_atoms_when_clean_eV": -1.73, "largest_move_of_a_slab_atom_Å": 0.06, "wavenumbers_cm-1": "141 149 279 314 329 1135", "poses_and_their_eV_above_it_on_the_structures_mesh": [["B to 4 Rh", 0.0], ["B to 3 Rh", 0.17]], "structure_Å": "B1 0.00 0.00 0.35; F2 0.36 0.44 1.56; Rh(s) -0.73 1.23 -1.32; Rh(s) 1.35 -0.46 -1.32; Rh(s) -2.15 -0.52 0.01; Rh(s) -0.08 -2.21 0.01"}, "run_times": ["a search for a fragment's poses with the learned potential PET-MAD (74 atoms): 146 s on 16 vCPUs (AMD EPYC).", "relaxations with a learned potential, and not DFT (74 atoms): 6 s on one shared H100.", "rev-vdW-DF2 relaxation of a slab, 4 runs (72 to 74 atoms): 34 to 140 s each on 16 vCPUs (AMD EPYC, Intel Xeon).", "rev-vdW-DF2 single point on a slab, with a search for lower electronic states, 3 runs (72 to 74 atoms): 15 to 339 s each on 16 vCPUs (AMD EPYC).", "r²SCAN+rVV10 single point on a slab, with a search for lower electronic states, 2 runs (72 to 74 atoms): 126 to 139 s each on 16 vCPUs (AMD EPYC).", "optB88-vdW single point on a slab, with a search for lower electronic states, 2 runs (72 to 74 atoms): 33 to 47 s each on 16 vCPUs (AMD EPYC).", "RPBE single point on a slab, with a search for lower electronic states, 2 runs (72 to 74 atoms): 38 to 81 s each on 16 vCPUs (AMD EPYC, Intel Xeon).", "rev-vdW-DF2 force constants of an adsorbate by finite differences in the DFT code (74 atoms): 165 s on 16 vCPUs (AMD EPYC)."]}